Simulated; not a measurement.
{"formula": "RbTl2BiF6", "space_group": "P2_1/c", "property": "orbital make-up of the electronic states", "method": {"name": "r²SCAN, with Löwdin's projections of the states", "program": "our DFT code", "known_error": "In our tests on 61 crystals, our DFT code and VASP agreed within 0.05 eV on a centre and 1 point on a share nine times in ten, but another choice of orbitals often changes a share by 10 to 60% of itself, and typically moves a centre by 0.1 eV, or by 0.3 for an early metal's d and 0.7 for a metal's p."}, "notes": ["Our DFT code projects the states on free atoms' orbitals, made orthogonal by Löwdin's method, and our own script averages over energy, so counts and shares are approximate.", "A shell's centre is the mean energy of the middle 80% of its filled states, over all its element's atoms, and its marks are the means around their 10% and 90% points. Its count includes its share of the bonds, so a formally empty shell has one too.", "What a shell has below the lowest energy that is counted, as in the 2s bands of N, O and F, is left out, so its count can be short.", "Energies are from the valence-band top, and states are counted down to −12 eV, or −17 for Rb 4p, Tl 6s and Bi 6s. A shell may have gaps between its marks, so its centre is a mean and needn't be a level. Weight in a distant band can pull a mark far out, and the centre too.", "The shares of the highest filled and the lowest empty state are means over any states that are degenerate with them. Those within 0.3 eV can differ, since a flatter band nearby can outweigh that state.", "The rest of the states lies in shells that aren't named, such as most elements' outer s, or in no orbital, as between the atoms. Most metals' empty p shells aren't projected on, so their neighbours' counts and shares take in part of that weight.", "These states are calculated without spin–orbit coupling, which would split Bi 6p, Rb 4p and Tl 6p.", "The remaining notes are on the crystal's structure and ground state.", "Without spin–orbit coupling, the gap in r²SCAN of a compound of Pb, Bi or Po can be far wider than the real one, as it is in PbTe and Bi₂Te₃.", "With spin–orbit coupling a gap in r²SCAN is usually too narrow, so it needn't be nearer the real one than the gap without."], "values": {"filled_shells": {"Rb 4p": {"electrons_per_atom": 6.0, "centre_eV": -8.49, "lower_mark_eV": -8.6, "upper_mark_eV": -8.3}, "Tl 6s": {"electrons_per_atom": 1.9, "centre_eV": -2.5, "lower_mark_eV": -4.5, "upper_mark_eV": -0.5}, "Tl 6p": {"electrons_per_atom": 0.4, "centre_eV": -2.93, "lower_mark_eV": -5.6, "upper_mark_eV": -1.4}, "Bi 6s": {"electrons_per_atom": 1.8, "centre_eV": -7.36, "lower_mark_eV": -9.3, "upper_mark_eV": -0.2}, "Bi 6p": {"electrons_per_atom": 1.0, "centre_eV": -4.02, "lower_mark_eV": -4.4, "upper_mark_eV": -3.6}, "F 2p": {"electrons_per_atom": 5.7, "centre_eV": -2.79, "lower_mark_eV": -4.2, "upper_mark_eV": -1.5}}, "shares_within_0.3_eV_of_the_valence_band_top_percent": {"F 2p": 67, "Bi 6s": 20, "Tl 6s": 11, "Tl 6p": 1, "the rest": 1}, "shares_within_0.3_eV_of_the_conduction_band_bottom_percent": {"Tl 6p": 52, "Bi 6p": 23, "F 2p": 10, "Tl 6s": 1, "the rest": 13}, "shares_of_the_highest_filled_state_percent": {"F 2p": 65, "Bi 6s": 21, "Tl 6s": 12, "the rest": 1}, "shares_of_the_lowest_empty_state_percent": {"Tl 6p": 52, "Bi 6p": 21, "F 2p": 10, "Tl 6s": 1, "the rest": 15}}, "structure": {"cell": {"a": 6.417, "b": 7.07, "c": 11.27, "beta": 123.32}, "sites": [["Rb", "2a", 0, 0, 0], ["Tl", "4e", 0.2224, 0.0461, 0.736], ["Bi", "2d", 0.5, 0, 0.5], ["F", "4e", 0.1637, 0.152, 0.4734], ["F", "4e", 0.2507, 0.7408, 0.4152], ["F", "4e", 0.3955, 0.0759, 0.2774]], "relaxed_in": "r²SCAN", "starting_structure": "a calculated one from the Alexandria database"}, "ground_state": {"method": "r²SCAN", "program": "our DFT code", "energy_above_hull_meV_per_atom": 45, "magnetic_order": "none"}, "notes_on_the_results": {"notes": ["The highest energy at which Rb 4p holds most of the states is −8.27 eV, and the next band begins 3.70 eV above that."]}, "run_times": {"this_property": ["Our DFT code, r²SCAN single point with density of states (20 atoms, 48 k-points, 432-point k-mesh for the density of states): 26 s on 16 vCPUs (AMD EPYC)."]}}